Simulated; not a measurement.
{"material": "bilayer CdC₄N₂H₄Cl₂", "family": "bilayers of layered halides, oxides and other crystals", "design": {"layer": "CdC4N2H4Cl2"}, "joint": "bilayer CdC₄N₂H₄Cl₂", "method": "Two layers in vacuum, at 0 K, with their atoms and lattice relaxed in r²SCAN+rVV10 (PAW, 500 eV, and 700 eV for the lattice). They are also pressed up to 1.2 Å closer and relaxed again, and the lower minimum is kept. Stiffnesses are those between the layers' centres of mass, with each plane of atoms free to move as a whole, and that for shear is the mean of two directions. The parted layers keep the joint's lattice. Where a crystal has two unlike gaps that alternate, only one is calculated. Band gaps are found on a k-mesh, where any spin–orbit shift is r²SCAN's, and any shift to HSE06 is interpolated from a mesh that may be coarser. Energies and forces have no spin–orbit coupling or dipole correction. No other stacking, magnetic order or charge-density wave is sought.", "check_against_measurements": {"summary": "The gap was compared with those of 43 bulk crystals (Crystallography Open Database), 36 of them with halogens outermost. On the 40 that gave a value it was 0.02 Å too wide on average, and 0.11 Å off in a change between two of them, against 1.0 Å for predicting none. Only three had gaps under 2 Å, which came out about 0.16 Å too narrow, and without them the error is 0.09 Å against 0.46. All but one had at most 8 atoms in a layer's cell, as only half of the list does. The comparison leaves out hydroxides, which are unchecked, and five layers with pnictogens outermost that had been compared earlier, one of which was 1.1 Å wider than its bulk crystal. The stiffnesses were compared with 13 crystals' each, nearly all from a bulk crystal's elastic constants or vibrations, which needn't be a bilayer's. A change in the shear stiffness was off by a factor of 2.3, against 2.7 for predicting none, and one in the normal stiffness by a factor of 2.6, which is no better than predicting none. Without that same pnictogen the factors are 1.5 and 1.9. The work of separation is unchecked.", "properties": {"gap between the layers": {"bar": "met", "least_change_taken_as_resolved": "0.35 Å"}}, "failed": {"normal stiffness": "an error in a change of 0.96 in the logarithm, against a bar of 0.25 and 0.88 for predicting no change"}}, "start": "The layers began as they lie in a measured crystal, of space group 12 (the Crystallography Open Database's entry 7206216; Lusi et al., CrystEngComm, 2011). Their gap began at 2.24 Å. Once relaxed, they were pressed 1.2 Å closer and relaxed again, which led to the same energy, within 0.002 J/m².", "spins": "The calculation has no spin polarisation.", "k_mesh": [15, 7], "values": {"normal_stiffness_GPa_per_nm": 60.2, "breathing_mode_per_cm": 47.1, "breathing_mode_share_of_rigid_motion": 0.88, "shear_stiffness_GPa_per_nm": 16.7, "shear_modes_per_cm": [22.0, 24.2], "gap_between_outermost_nuclei_angstrom": 1.965, "nearest_atoms": "H–H", "nearest_distance_angstrom": 2.55, "work_of_separation_J_per_m2": 0.321, "rigid_pull_angstrom_and_J_per_m2": [[-0.3615, 0.0667], [-0.1815, 0.0141], [-0.0015, 0.0], [0.1785, 0.0096], [0.3585, 0.0324], [0.5385, 0.0614], [0.7185, 0.0923], [0.8985, 0.1222], [1.0785, 0.1499]], "one_layer_as_it_lies_in_the_joint": {"method": "HSE06 plus r²SCAN's spin–orbit shift", "band_gap_eV": 3.45}, "bilayer": {"method": "HSE06 plus r²SCAN's spin–orbit shift", "band_gap_eV": 3.72}}, "structure_before_relaxing": {"lattice_angstrom": [[3.737, 0.0, 0.0], [0.0, 7.545, 0.0], [0.0, 0.0, 25.92]], "symbols": ["Cd", "C", "N", "C", "Cl", "Cl", "N", "C", "C", "H", "H", "H", "H", "Cd", "C", "N", "C", "Cl", "Cl", "N", "C", "C", "H", "H", "H", "H"], "positions_angstrom": [[0.0, 0.0, 10.014], [3.343, 4.468, 8.95], [0.0, 5.156, 10.014], [0.394, 3.077, 11.078], [1.862, 0.0, 8.194], [1.875, 0.0, 11.833], [0.0, 2.389, 10.014], [3.343, 3.077, 8.95], [0.394, 4.468, 11.078], [3.062, 4.924, 8.19], [0.675, 2.621, 11.838], [3.062, 2.621, 8.19], [0.675, 4.924, 11.838], [0.363, 3.772, 15.906], [3.707, 0.696, 14.842], [0.363, 1.384, 15.906], [0.757, 6.849, 16.97], [2.225, 3.772, 14.087], [2.239, 3.772, 17.726], [0.363, 6.161, 15.906], [3.707, 6.849, 14.842], [0.757, 0.696, 16.97], [3.426, 1.151, 14.082], [1.038, 6.394, 17.73], [3.426, 6.394, 14.082], [1.038, 1.151, 17.73]], "layer": [0, 0, 0, 0, 0, 0, 0, 0, 0, 0, 0, 0, 0, 1, 1, 1, 1, 1, 1, 1, 1, 1, 1, 1, 1, 1]}, "structure": {"lattice_angstrom": [[3.7225, 0.0, 0.0], [0.0, 7.5481, 0.0], [0.0, 0.0, 25.92]], "symbols": ["Cd", "C", "N", "C", "Cl", "Cl", "N", "C", "C", "H", "H", "H", "H", "Cd", "C", "N", "C", "Cl", "Cl", "N", "C", "C", "H", "H", "H", "H"], "positions_angstrom": [[-0.031, 0.0, 10.021], [3.314, 4.467, 8.957], [-0.023, 5.155, 10.037], [0.364, 3.079, 11.111], [1.828, 0.0, 8.213], [1.832, 0.0, 11.883], [-0.023, 2.393, 10.037], [3.314, 3.081, 8.957], [0.364, 4.469, 11.111], [2.998, 5.045, 8.096], [0.689, 2.518, 11.978], [2.998, 2.503, 8.096], [0.689, 5.03, 11.978], [0.393, 3.774, 15.901], [3.721, 0.695, 14.811], [0.385, 1.381, 15.885], [0.77, 6.855, 16.965], [2.252, 3.774, 14.038], [2.256, 3.774, 17.709], [0.385, 6.167, 15.885], [3.721, 6.853, 14.811], [0.77, 0.693, 16.965], [3.395, 1.256, 13.943], [1.087, 6.277, 17.826], [3.395, 6.292, 13.943], [1.087, 1.271, 17.826]], "layer": [0, 0, 0, 0, 0, 0, 0, 0, 0, 0, 0, 0, 0, 1, 1, 1, 1, 1, 1, 1, 1, 1, 1, 1, 1, 1]}, "run_times": ["r²SCAN+rVV10 relaxation of the lattice in the DFT code, 2 runs (26 atoms): 247 to 311 s each on 16 vCPUs (AMD EPYC, Intel Xeon).", "r²SCAN+rVV10 relaxation, 3 runs (13 to 26 atoms): 11 to 159 s each on 16 vCPUs (AMD EPYC).", "r²SCAN+rVV10 single points, 16 runs (26 atoms): 35 to 585 s each on 16 vCPUs (AMD EPYC, Intel Xeon).", "r²SCAN+rVV10 band edges, 4 runs (13 to 26 atoms): 9 to 33 s each on 16 vCPUs (AMD EPYC, Intel Xeon).", "r²SCAN spin–orbit band edges, 2 runs (13 to 26 atoms): 35 to 54 s each on 60 vCPUs (AMD EPYC, Intel Xeon).", "HSE06 band edges, 2 runs (13 to 26 atoms): 148 to 455 s each on 16 vCPUs (AMD EPYC, Intel Xeon)."]}